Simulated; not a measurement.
{"formula": "SrAgZn", "space_group": "C2/m", "property": "relaxed structure and formation energy", "method": {"name": "r²SCAN", "program": "dft", "known_error": "On alloys and other crystals with few anions or none in our tests, it missed measured formation enthalpies by 0.05 eV per atom and volumes by 1.5% on average. Its competing phases and elements may have used any of our builds. Put on one zero, their energies agreed within 0.13 meV per atom in nine of ten, but about one magnetic run in fifty ended in another state."}, "notes": ["A learned potential took the relaxation's first steps, and DFT finished it. No distortion of lower symmetry was looked for, except any that an order of spins or orbitals brings, so the crystal may be unstable against one.", "The hull is built from a list of measured and predicted phases of these elements, in the same method. Most of those were relaxed by a learned potential and then loosely by DFT, which in a few left the potential's cell as it was.", "In our tests the cohesive energies of 22 transition metals missed by 0.4 eV per atom on average, and a compound carries its elements' errors in proportion.", "The states at the Fermi level are averaged over about 0.1 eV.", "The formation energy is relative to fcc Sr (ferromagnetic in r²SCAN, unlike the real metal; the moments lower that metal by about 8 meV per Sr atom), fcc Ag and hcp Zn.", "Our list of phases has no other structure of this formula, so none was compared."], "structure": {"cell": {"a": 11.062, "b": 4.73, "c": 7.791, "beta": 133.67}, "sites": [["Sr", "4i", 0.0485, 0, 0.3008], ["Ag", "4i", 0.3275, 0, 0.2609], ["Zn", "4i", 0.338, 0, 0.8971]], "relaxed_in": "r²SCAN", "before_relaxation": {"source": "a calculated one from the Alexandria database", "space_group": "C2/m", "cell": {"a": 11.179, "b": 4.785, "c": 7.795, "beta": 133.22}, "sites": [["Sr", "4i", 0.0477, 0, 0.2999], ["Ag", "4i", 0.3284, 0, 0.2659], ["Zn", "4i", 0.3376, 0, 0.8964]]}}, "values": {"formation_energy_eV_per_atom": -0.26, "energy_above_hull_meV_per_atom": 17, "cohesive_energy_eV_per_atom": 2.31, "band_gap_eV": 0.0, "states_at_fermi_level_per_eV_per_atom": 0.58, "unenhanced_sommerfeld_coefficient_mJ_per_K2_per_mol_of_atoms": 1.37, "density_g_per_cm3": 5.88, "volume_Å3_per_atom": 24.57, "magnetic_order": "none", "dimensions_of_bonding": 3, "is_polar": false, "nearest_neighbours_Å": {"Ag–Zn": 2.71, "Sr–Ag": 3.26}, "neighbours": {"Sr": "6 Ag at 3.26 to 3.56 Å, 6 Zn at 3.29 to 3.50 Å and 4 Sr (1 at 3.92, 2 at 4.00 and 1 at 4.02 Å)", "Ag": "3 Zn (2 at 2.71 and 1 at 2.92 Å), 1 Ag at 2.97 Å and 6 Sr at 3.26 to 3.56 Å", "Zn": "3 Ag (2 at 2.71 and 1 at 2.92 Å), 1 Zn at 2.73 Å and 6 Sr at 3.29 to 3.50 Å"}, "lowest_mixture_of_other_formulas": [{"formula": "SrAg", "space_group": "Pnma", "share_of_atoms": 0.4, "formation_energy_eV_per_atom": -0.289, "structure_is_from": "the Materials Project"}, {"formula": "SrZn5", "space_group": "Pnma", "share_of_atoms": 0.4, "formation_energy_eV_per_atom": -0.26, "structure_is_from": "the Materials Project"}, {"formula": "SrAg2", "space_group": "Imma", "share_of_atoms": 0.2, "formation_energy_eV_per_atom": -0.287, "structure_is_from": "the Materials Project"}], "energy_above_that_mixture_meV_per_atom": 17}, "notes_on_the_results": {"notes": ["The relaxed crystal is itself among the listed phases, one built by analogy with a form of CaAgZn.", "No lower state came from starting with parallel spins."]}, "run_times": {"relaxation_and_ground_state": ["The learned potential PET-MAD, first guess at the structure, which DFT may not use (6 atoms): 12 s on 4 vCPUs (Intel Xeon).", "r²SCAN single point, 5 runs (6 atoms): from 12 s (256 k-points, light settings) to 45 s (256 k-points, spin-polarised, light settings) on 4 vCPUs (Intel Xeon), summing to 2.5 min.", "r²SCAN relaxation, 2 runs (6 atoms): 10 s (256 k-points, 5 steps) and 12 s (576 k-points, 4 steps) on 16 vCPUs.", "r²SCAN single point with band energies (6 atoms, 320 k-points, bands at 404 k-points): 15 s on 16 vCPUs (Intel Xeon).", "Together these used 21 vCPU-minutes."]}}